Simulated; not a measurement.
{"material": "amorphous C₆₂Si₃₈ at 2.324 g/cm³", "nominal_atomic_percent": {"C": 62.0, "Si": 38.0}, "how_its_cells_were_made": "Learned potentials (NEPs) cooled 6 melts of about 100 atoms (starting temperature 3500 to 4100 K) at 8.1 to 36 K/ps, at the stated density. Of several coolings of each, the amorphous one of lowest energy was annealed by the learned potential PET-MAD. The amorphous ones were 2 from NEP89 and 3 from the NEP fitted to PBEsol. VASP, in r²SCAN+rVV10 without spin, then relaxed each glass's atoms at 0 K. Springs hindered gas molecules from forming while it was hot. The density is an input. So fast a quench leaves far more dangling bonds than a real film has, and the composition may really crystallise or unmix.", "remarks": ["Some of these results are doubtful; see the notes after them."], "cell": "Number 3 of 5. One cell's values scatter about the glass's.", "atoms_in_the_cell": {"C": 62, "Si": 38}, "structure": {"method": "A learned potential's quench, last relaxed in r²SCAN+rVV10 by our DFT code.", "cubic_cell_side_angstrom": 10.899, "positions_angstrom": {"C": [[7.34, 4.67, 10.49], [4.0, 1.95, 2.73], [6.74, 10.8, 5.1], [3.03, 8.93, 6.98], [1.62, 0.95, 1.67], [2.88, 2.02, 4.96], [3.35, 5.46, 8.95], [10.79, 10.61, 3.6], [10.65, 2.62, 5.53], [0.17, 0.27, 10.72], [9.31, 9.65, 1.89], [0.94, 8.28, 5.35], [7.88, 6.5, 7.64], [7.91, 7.93, 10.5], [2.94, 6.19, 1.07], [4.29, 5.48, 3.75], [7.1, 9.41, 7.99], [5.89, 1.4, 7.08], [7.75, 0.72, 1.33], [3.27, 1.25, 7.9], [9.79, 10.71, 10.14], [1.86, 1.0, 7.46], [9.2, 5.67, 1.82], [6.15, 1.01, 5.58], [2.02, 6.4, 1.98], [5.89, 7.07, 1.29], [10.14, 5.71, 5.03], [0.57, 4.63, 7.68], [3.93, 9.12, 8.0], [0.93, 0.55, 8.4], [3.54, 1.13, 9.3], [1.73, 1.18, 3.06], [4.1, 2.01, 5.63], [10.51, 10.54, 2.21], [3.21, 5.32, 4.49], [5.38, 2.1, 4.81], [4.58, 4.81, 9.13], [0.44, 0.28, 1.24], [10.08, 8.7, 8.44], [7.49, 6.28, 4.41], [1.19, 0.66, 9.81], [9.46, 8.4, 2.83], [10.78, 7.75, 0.18], [4.33, 1.56, 6.95], [8.06, 10.54, 2.11], [8.25, 3.56, 7.52], [0.72, 7.44, 10.01], [5.25, 1.88, 3.33], [0.92, 0.54, 4.04], [3.88, 1.9, 1.3], [5.64, 4.65, 8.06], [1.05, 6.61, 2.8], [8.78, 0.47, 7.25], [4.94, 9.75, 0.12], [2.48, 1.09, 10.25], [5.2, 2.19, 0.54], [6.28, 3.46, 5.09], [2.11, 5.31, 5.32], [8.79, 8.56, 5.52], [2.68, 1.37, 0.76], [0.42, 8.12, 8.74], [2.86, 1.88, 3.58]], "Si": [[7.51, 4.87, 8.59], [10.11, 10.59, 8.28], [9.84, 2.62, 3.79], [8.91, 3.46, 10.61], [10.41, 7.09, 1.87], [0.33, 4.38, 5.9], [8.41, 1.1, 10.5], [5.18, 0.67, 10.18], [6.51, 3.25, 6.99], [9.39, 2.21, 6.97], [6.52, 2.0, 1.98], [4.96, 9.0, 2.0], [8.7, 6.68, 5.93], [5.57, 8.36, 8.01], [10.18, 3.66, 8.54], [2.07, 5.64, 7.49], [2.61, 9.29, 5.2], [4.63, 5.73, 1.7], [10.31, 4.06, 1.53], [8.29, 8.06, 8.65], [9.39, 9.02, 0.09], [5.45, 4.13, 10.87], [0.86, 6.6, 4.61], [7.89, 9.96, 6.34], [6.96, 0.41, 8.44], [8.86, 5.27, 3.63], [1.45, 8.0, 7.18], [6.72, 10.0, 3.37], [3.82, 8.72, 9.81], [5.93, 6.26, 7.07], [6.08, 8.22, 10.7], [10.28, 9.02, 4.49], [7.66, 3.18, 3.78], [2.54, 6.67, 10.24], [7.67, 6.26, 0.69], [5.89, 5.38, 4.84], [1.3, 1.44, 5.68], [7.88, 8.06, 3.88]]}}, "density": {"method": "It's an input.", "g_per_cm3": 2.32}, "pressure": {"method": "The static pressure at that density, in r²SCAN+rVV10 by our DFT code.", "known_error": "It was within 1.5 GPa of VASP's in 19 films. It depends on the quench, and isn't a prediction of a deposited film's stress.", "gpa": -6.9}, "thermal_conductivity": {"method": "Calculated by the harmonic theory of Allen and Feldman, in r²SCAN+rVV10 without spin, by our plane-wave PAW DFT code. That relaxed the cell's atoms again at its volume, to 0.003 eV/Å, and found its force constants by perturbation theory, at 500 eV and the k-point (¼, ¼, ¼). They were interpolated to 4×4×4 wavevectors. The long-ranged forces of the Born charges are left out in this cell, where the filled and empty levels at that k-point, which may be a defect's, lie within 0.5 eV, and the levels there are smeared by 0.05 eV. A mode's diffusivity sums its couplings to the others by the heat flux, and we gave that sum's delta function a Gaussian's standard deviation of 1.8 meV, which is four spacings of the lower half of the modes. The modes have Bose–Einstein statistics, and the structure is frozen at every temperature. Anharmonicity, the long free paths of sound waves, any electrons' heat and a film's interfaces are left out.", "known_error": "It failed its check, and can read far too low. For 17 films of silicon nitride, silicon and carbon at room temperature, it gave a median 0.7 of the measured value, and 0.4 to 1.0 for eight in ten. It told them apart no better than one constant does. Hydrogenated silicon came out at a third of the measured value, and a bulk diamond-like carbon at under a tenth. Three carbon films read 0.8 to 1.5 at room temperature, and 0.4 to 0.9 at 100 K.", "cautions": ["Some of these results are doubtful; see the notes after them."], "at_300_k_w_per_m_k": 1.01, "along_x_y_and_z_at_300_k_w_per_m_k": [1.03, 0.684, 1.32], "by_temperature_w_per_m_k": {"100 K": 0.421, "150 K": 0.651, "200 K": 0.816, "250 K": 0.93, "300 K": 1.01, "400 K": 1.11, "500 K": 1.17, "600 K": 1.21}, "notes_on_the_results": {"cautions": ["In this cell, halving or doubling the Gaussian changes the value at 100 K by 16%."]}}, "notes_on_the_results": {"remarks": ["1 of the 6 melts ended with crystallites or stacked layers, and is left out."]}, "run_times": ["r²SCAN+rVV10 relaxation, perturbation theory and Allen–Feldman sums in our DFT code (100 atoms): 553 s on 16 vCPUs (AMD EPYC)."]}